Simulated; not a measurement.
{"formula": "Zr2Ni3Pt3", "space_group": "Pmmm", "property": "optical response and colour of a metal", "method": {"name": "r²SCAN", "program": "dft", "known_error": "In our tests on 21 metals, its reflectance near 633 nm missed the measured one by 4 percentage points in the median, but by 19 to 28 in copper, TiN and AuAl₂, and in an earlier test by 38 in VN."}, "notes": ["The spectrum is that of independent particles, without local fields or spin–orbit coupling. The free electrons' damping isn't calculated, but taken as 0.1 eV. The transitions between bands are smeared by 0.1 eV, and their lifetimes, which would smooth peaks and dips, are left out.", "A reflectance is a flat surface's at normal incidence, and the colour is that of its mirror reflection in daylight. They and ε are means over polarisations. The film is free-standing and has that mean ε, and the sunlight is AM1.5G. The sphere is far smaller than the wavelength, and a value for a range is a mean over photon energy.", "The lowest plasmon is taken as the first energy at which ε₁ rises through zero with an ε₂ under 2, or under 5 if that zero is sharp. The strongest peak of energy loss can lie far higher. Over 8 eV ε₁ often grazes zero, so the plasmon can be many eV wide, and another zero could have counted. Its energy hasn't been tested against measurement."], "values": {"unscreened_plasma_energy_of_free_electrons_eV": 2.24, "least_unscreened_plasma_energy_over_polarisations_eV": 1.9, "polarisation_of_plasmon_and_onset": "along b", "lowest_plasmon_eV": 14.22, "interband_onset_eV": null, "reflectance_percent": {"450 nm": 60, "550 nm": 61, "633 nm": 60, "650 nm": 60}, "permittivity_at_633_nm": {"ε1": 17, "ε2": 40}, "interband_ε2": {"0.5 eV": 8.5, "0.75 eV": 8.3, "1 eV": 15, "1.25 eV": 28, "1.5 eV": 43, "2 eV": 41, "3 eV": 29, "5 eV": 8.0}, "colour_CIELAB": {"L*": 82, "a*": 0, "b*": 0, "C*": 0}, "sunlight_absorbed_by_an_opaque_piece_percent": 41, "daylight_through_a_10_nm_film_percent": 10, "width_of_hyperbolic_range_eV": 0.0, "absorption_of_a_small_sphere_in_water_um2_per_um3": {"400 to 700 nm": 7.2, "700 to 1350 nm": 1.7}, "mean_interband_ε2_from_800_to_2500_nm": 20}, "structure": {"cell": {"a": 3.862, "b": 3.923, "c": 7.75}, "sites": [["Zr", "2q", 0, 0, 0.244], ["Ni", "1b", 0.5, 0, 0], ["Ni", "2t", 0.5, 0.5, 0.246], ["Pt", "1d", 0.5, 0, 0.5], ["Pt", "1e", 0, 0.5, 0], ["Pt", "1g", 0, 0.5, 0.5]], "relaxed_in": "r²SCAN", "starting_structure": "a calculated one from the Alexandria database"}, "ground_state": {"method": "r²SCAN", "program": "dft", "energy_above_hull_meV_per_atom": 35, "magnetic_order": "none"}, "notes_on_the_results": {"notes": ["The free electrons' plasma energy is 2.24 eV (1.9 along a, 2.4 along b and 2.3 along c). The plasmon is given for light polarised along b, where the crystal conducts best. That polarisation's ε₁ first rises through zero at 0.40 eV, but with an ε₂ of 18 that is too damped to count as a plasmon. The lowest zero that is sharp, or has little loss, is the plasmon at 14.22 eV.", "Up to 8 eV, the mean ε₂ of the transitions between bands has a local peak of 44 at 1.6 eV. For light polarised along b, the ε₂ of the transitions between bands is already over 1 at 0.3 eV, the lowest energy that is looked at, so no onset is given. A clear window, in which it stays under 1 just above the plasmon, is looked for only where the plasmon lies under 5 eV.", "At 633 nm, depending on the polarisation, it reflects 58% along a, 60% along b and 62% along c, a contrast of 4 points.", "The absorption of a small sphere of it in water has no strong, clear peak between 0.5 and 5 eV, but rises to 67 μm² per μm³ by 5 eV. The sphere's plasmon needs ε₁ near −3.5 and a small ε₂.", "From 2.73 eV to 2.96 eV, ε₁ is negative for one polarisation and positive for another, and that is the widest of several such stretches. But to count as hyperbolic it has to be larger in size than ε₂ in both, and no such range is 0.05 eV wide. Within that stretch it comes nearest at 2.80 eV, where ε is 2.9 + 29i along a, 1.1 + 28i along b and −3.7 + 36i along c."]}, "run_times": {"this_property": ["r²SCAN single point with independent-particle optics (8 atoms, 540 k-points, 270-point k-mesh for the optics, 145 bands, k·p interpolation between the k-points): 2.5 min on 4 vCPUs (AMD EPYC)."]}}